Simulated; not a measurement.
{"formula": "C20H16N4O16Pr2", "space_group": "P-1", "property": "Bader charges", "method": {"name": "r²SCAN+rVV10, with Bader's analysis of the density", "program": "our DFT code", "known_error": "In our tests on ten compounds of lanthanides with 4f in the core, our DFT code's charge on the lanthanide was 0.03 to 0.08 e higher than VASP's, and no other element's differed by more."}, "notes": ["Sites are numbered by element in the order of the structure's list, and are given only where an element's atoms differ by 0.05 e or more.", "A Bader charge is not an oxidation state: in a salt it's usually smaller, and in an alloy it also counts how the atoms share the space.", "Our own script averages the atoms' charges, and gives any maximum of the density on a bond between two like atoms of a non-metal or metalloid to those atoms.", "The remaining notes are on the crystal's structure and ground state.", "Pr is calculated as trivalent, with its 4f electrons held in the core, so their moment and levels are left out. Its PAW file is pslibrary's, regenerated with an added f projector that was set by agreement with VASP.", "Pr's filled 4f level can really lie above the anions' bands, and narrow the gap greatly.", "The gap in r²SCAN+rVV10 is usually too narrow, unless a real 4f level lies inside it."], "structure": {"cell": {"a": 7.53, "b": 9.056, "c": 9.719, "alpha": 117, "beta": 92.61, "gamma": 99.71}, "sites": [["N", "2i", 0.0842, 0.2254, 0.0045], ["N", "2i", 0.1741, 0.7259, 0.8978], ["H", "2i", 0.0272, 0.2056, 0.2094], ["H", "2i", 0.1601, 0.2706, 0.7372], ["H", "2i", 0.2163, 0.2085, 1.0044], ["H", "2i", 0.2533, 0.2666, 0.4297], ["H", "2i", 0.2611, -0.0553, 0.5617], ["H", "2i", 0.3393, 0.1292, 0.4425], ["H", "2i", 0.4044, 0.1041, 0.6658], ["H", "2i", 0.4246, 0.623, 0.0497], ["Pr", "2i", 0.3803, 0.6592, 0.6779], ["C", "2i", 0.0106, 0.7311, 0.0902], ["C", "2i", 0.0175, 0.7684, 0.8831], ["C", "2i", 0.0328, 0.291, 0.7824], ["C", "2i", 0.0437, 0.6596, 0.4349], ["C", "2i", 0.0948, 0.6612, 0.2882], ["C", "2i", 0.1744, 0.7022, 0.029], ["C", "2i", 0.2628, 0.6333, 0.2292], ["C", "2i", 0.3011, 0.6526, 0.0984], ["C", "2i", 0.3976, 0.5638, 0.287], ["C", "2i", 0.4483, 0.0456, 0.9663], ["O", "2i", 0.1145, 0.4124, 0.5659], ["O", "2i", 0.1573, 0.7468, 0.5582], ["O", "2i", 0.3176, 0.0553, 0.5725], ["O", "2i", 0.3412, 0.1961, 0.3853], ["O", "2i", 0.3582, 0.5069, 0.384], ["O", "2i", 0.3977, 0.9737, 0.8231], ["O", "2i", 0.422, 0.188, 0.0633], ["O", "2i", 0.4538, 0.448, 0.7662]], "relaxed_in": "r²SCAN+rVV10", "starting_structure": "a measured one from the Crystallography Open Database"}, "values": {"mean_charges_e": {"N": -1.35, "H": 0.43, "Pr": 2.35, "C": 0.71, "O": -1.28}, "charges_of_unlike_sites_e": {"N1": -1.37, "N2": -1.32, "H1": 0.15, "H2": 0.14, "H3": 0.55, "H4": 0.62, "H5": 0.63, "H6": 0.65, "H7": 0.6, "H8": 0.13, "C1": 0.41, "C2": 1.11, "C3": 0.02, "C4": 1.74, "C5": -0.02, "C6": 0.43, "C7": -0.02, "C8": 0.0, "C9": 1.67, "C10": 1.75, "O1": -1.3, "O2": -1.29, "O3": -1.22, "O4": -1.28, "O5": -1.31, "O6": -1.27, "O7": -1.28, "O8": -1.26}, "mean_basin_volumes_Å3": {"N": 14.0, "H": 3.4, "Pr": 16.3, "C": 8.2, "O": 16.0}}, "ground_state": {"method": "r²SCAN+rVV10", "program": "our DFT code", "energy_above_hull_meV_per_atom": 137, "magnetic_order_without_4f_moments": "none"}, "notes_on_the_results": {"notes": ["The basins leave out 2% of the cell, where the density is under 0.001 electrons per bohr³."]}, "run_times": {"this_property": ["Our DFT code, r²SCAN+rVV10 single point with Bader charges (58 atoms, 72 k-points): 51 s on 16 vCPUs (AMD EPYC)."]}}